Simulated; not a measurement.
{"formula": "LaIrSb", "space_group": "I4_1md", "property": "relaxed structure and formation energy", "method": {"name": "r²SCAN+rVV10", "program": "our DFT code"}, "notes": ["A learned potential took the relaxation's first steps, and DFT finished it. No distortion of lower symmetry was looked for, except any that an order of spins or orbitals brings, so the crystal may be unstable against one.", "The values with spin–orbit coupling rest on a further run, with no atom moved. All the others leave it out. In our tests on six compounds, our DFT code and VASP differed by 0.01 eV per atom on average in the coupling's effect on the formation energy.", "The hull is built from a list of measured and predicted phases of these elements, in the same method. Most of those were relaxed by a learned potential and then loosely by DFT, which in a few left the potential's cell as it was.", "In our tests the cohesive energies of 22 transition metals missed by 0.4 eV per atom on average, and a compound carries its elements' errors in proportion.", "The states at the Fermi level are averaged over about 0.1 eV.", "The formation energy is relative to double hcp La, fcc Ir and rhombohedral Sb."], "values": {"formation_energy_eV_per_atom": -0.952, "energy_above_hull_meV_per_atom": 69, "cohesive_energy_eV_per_atom": 5.83, "band_gap_eV": 0.0, "states_at_fermi_level_per_eV_per_atom": 0.45, "unenhanced_sommerfeld_coefficient_mJ_per_K2_per_mol_of_atoms": 1.05, "density_g_per_cm3": 10.06, "volume_Å3_per_atom": 24.91, "magnetic_order": "none", "formation_energy_with_spin_orbit_eV_per_atom": -0.941, "band_gap_with_spin_orbit_eV": 0.0, "states_at_fermi_level_with_spin_orbit_per_eV_per_atom": 0.44, "dimensions_of_bonding": 3, "is_polar": true, "nearest_neighbours_Å": {"Ir–Sb": 2.59, "La–Ir": 3.21}, "neighbours": {"La": "6 Ir (4 at 3.21 and 2 at 3.69 Å) and 6 Sb at 3.37 Å", "Ir": "3 Sb (1 at 2.59 and 2 at 2.62 Å) and 6 La (4 at 3.21 and 2 at 3.69 Å)", "Sb": "3 Ir (1 at 2.59 and 2 at 2.62 Å) and 6 La at 3.37 Å"}, "lowest_mixture_of_other_formulas": [{"formula": "La2Ir3Sb4", "space_group": "Pnma", "share_of_atoms": 0.429, "formation_energy_eV_per_atom": -0.858, "structure_is_from": "the Materials Project"}, {"formula": "LaIr2", "space_group": "Fd-3m", "share_of_atoms": 0.286, "formation_energy_eV_per_atom": -0.768, "structure_is_from": "the Materials Project"}, {"formula": "LaSb", "space_group": "Fm-3m", "share_of_atoms": 0.286, "formation_energy_eV_per_atom": -1.52, "structure_is_from": "the Materials Project"}], "energy_above_that_mixture_meV_per_atom": 69}, "structure": {"cell": {"a": 4.266, "c": 16.421}, "sites": [["La", "4a", 0, 0, 0], ["Ir", "4a", 0, 0, 0.4331], ["Sb", "4a", 0, 0, 0.591]], "relaxed_in": "r²SCAN+rVV10", "before_relaxation": {"source": "a calculated one from the Alexandria database", "space_group": "I4_1md", "cell": {"a": 4.283, "c": 16.608}, "sites": [["La", "4a", 0, 0, 0], ["Ir", "4a", 0, 0, 0.4347], ["Sb", "4a", 0, 0, 0.5921]]}}, "notes_on_the_results": {"notes": ["Another structure of this formula, one from the Materials Project in space group Pnma, lies 35 meV per atom below the crystal. That structure has a formation energy of −0.987 eV per atom and 23.1 Å³ per atom, and is listed with 12 atoms in its primitive cell. On its own mesh of k-points, that structure's gap is zero in r²SCAN+rVV10.", "The relaxed crystal is itself among the listed phases, one built by analogy with a form of LaIrAs.", "No lower state came from starting with parallel or opposed spins."], "on_the_method": {"known_error": "On compounds with a large volume per atom in our tests, it missed measured formation enthalpies by 0.06 eV per atom and volumes by 1.7% on average. Its competing phases and elements may have used any of our builds. Put on one zero, their energies agreed within 0.13 meV per atom in nine of ten, but about one magnetic run in fifty ended in another state."}}, "run_times": {"relaxation_and_ground_state": ["The learned potential PET-MAD, first guess at the structure, which DFT may not use (6 atoms): 13 s on 4 vCPUs (AMD EPYC).", "Our DFT code, r²SCAN+rVV10 single point, 9 runs (6 atoms): from 8 s (288 k-points, light settings) to 37 s (243 k-points, spin-polarised, light settings) on 4 vCPUs (Intel Xeon), summing to 3.0 min.", "Our DFT code, r²SCAN+rVV10 single point, 2 runs (spin-polarised, light settings): 24 s (12 atoms, 128 k-points) and 74 s (24 atoms, 72 k-points) on 16 vCPUs (Intel Xeon).", "Our DFT code, r²SCAN+rVV10 relaxation (6 atoms, 243 k-points, 5 steps): 29 s on 4 vCPUs (Intel Xeon).", "Our DFT code, r²SCAN+rVV10 single point with band energies (6 atoms, 400 k-points, bands at 157 k-points): 22 s on 16 vCPUs (Intel Xeon).", "Our DFT code, r²SCAN+rVV10 single point with density of states (6 atoms, 147 k-points, 1,176-point k-mesh for the density of states): 19 s on 4 vCPUs (Intel Xeon).", "Our DFT code, r²SCAN+rVV10+SOC single point with density of states (6 atoms, 147 k-points, 1,176-point k-mesh for the density of states): 33 s on 16 vCPUs (Intel Xeon).", "Together these used 57 vCPU-minutes."]}}